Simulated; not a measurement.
{"film": "amorphous Ga–Zn oxide (Ga:Zn = 1:1)", "defect": "an oxygen vacancy", "method": "Plane-wave PAW DFT in VASP 6.6.1, with the potentials In_d, Ga_d_GW, Zn, O and H, at 450 eV, in a periodic amorphous cell of about 72 metal atoms, made self-consistent at the one k-point (¼, ¼, ¼). Each run begins with a rough one in PBEsol, which in a charged cell gives a BRMIX warning, as it starts from neutral atoms. Every run is a single point at a structure that r²SCAN relaxed in our DFT code, in a cell that a learned potential had quenched. A defect's structure is a minimum from a search about one site. It needn't be the lowest there, nor its charge the stable one. The cell has one defect for about 100 O, and a uniform background cancels any charge. Its O are matched to the perfect film's by the least movement, which also names any vacant site, and a distance from the defect is from the nearest of that site and its H. The O K edge is the absorption of X-rays by one O's 1s electron, in the dipole approximation, as the mean of three polarisations. The cell is made self-consistent, without spin, with a whole 1s electron or half of one taken from that O and from the cell, in the meta-GGA r²SCAN or LAK. With that density held, the empty levels are found at four special k-points. A line's energy is its level, plus the cost in total energy of the whole hole in the same functional, plus one constant for each method, which puts crystalline ZnO's highest peak at 537.6 eV, the median of seven published spectra, which span 1.1 eV. Lines are Gaussians, 1 eV wide at half height, and there are no vibrations or excitations of a second electron. Everything is for 528 to 548 eV. The edge is where the cross-section first reaches 0.25 Mb, the mean energy is weighted by it, and a peak is a maximum that stands out by 3% of the highest. An initial-state shift is the depth of r²SCAN's 1s level with no hole, less the mean in the perfect cell. For that, the levels of the half of the atoms that lie furthest from the defect are aligned with the perfect cell's. The O is the hydroxyl's, or at a vacancy the one within 4 Å whose level the vacancy changes most, up or down. It's compared with the O at the same site of the perfect film. A film's spectrum would be the mean over all its O. In, Ga and Zn count as bonded to O within 2.65, 2.35 and 2.5 Å, and to H within 2.45, 2.2 and 2.25, and H to O within 1.3.", "film's_making": "The film is modelled by 8 cubic, periodic and stoichiometric cells of 162 atoms, with no surface and no hydrogen of their own. A learned potential cooled each from a melt, at 10 K/ps from 1,900 to 700 K, at no pressure. r²SCAN relaxed the cells to zero pressure, though a cube keeps a shear stress of about 1 GPa, and aged them: it put a vacancy (neutral, and +2) or a proton at each O, or a hydride beside each metal atom, relaxed, undid that and relaxed again, and kept any form that was over 0.04 eV lower with no O–O or metal–metal bond. A wider search can still find lower ones. A sputtered or ALD film isn't made so, and its structure may differ.", "known_errors": "At three sites in r²SCAN with a whole hole, a 3×3×3 mesh in place of the four k-points changed the cross-section by 1% on average, and moved the edge and peaks by at most 0.1 eV, though a faint peak can come or go. No larger cell was tried, and no second code has repeated a spectrum.", "lab_check": "Six measured peaks of crystalline β-Ga₂O₃, In₂O₃ and Mg(OH)₂ were compared with our nearest ones. On the scale that we had fixed beforehand, from the highest peaks of ZnO and MgO, r²SCAN's with a whole hole were 1.0 eV off on average, or 30% of the peaks' spacing, which misses our bar of 15%. That matched different peaks of MgO, so after seeing the spectra we set the scale here on ZnO alone. On it the miss is 0.5 eV (15%) with a whole hole in either functional, which is no fresh test. Half a hole does as well on the oxides, but gives no separate first peak in the hydroxide. The heights weren't checked, and we found no measured spectrum of a film like these or of a defect.", "series": "O K edges: oxygen vacancies in amorphous Ga–Zn oxide (Ga:Zn = 1:1)", "cell": {"name": "cell 7, site 82", "atoms_with_no_defect": "Ga36 Zn36 O90", "side_Å": 12.69, "film's_density_g/cm³": 5.17}, "charge": "0", "metals_about_the_vacant_site_in_the_perfect_film": "GaZn2", "atoms_within_4_Å_of_the_defect_or_described_below,_by_their_numbers_in_this_cell,_xyz_in_Å": "the vacant site: 0.00 0.00 0.00; Ga 2: -0.78 -0.14 1.30; Zn 47: -1.27 0.46 -1.14; Zn 52: 1.50 1.46 0.41; O 150: -0.05 1.60 1.89; O 83: 2.46 0.68 -1.23; Ga 33: 1.20 0.33 -2.56; O 104: -0.30 1.33 -2.55; O 121: 0.97 -1.53 -2.27; O 131: -2.38 -1.17 1.33; O 117: -0.21 -0.72 3.02; O 97: -0.31 -3.16 -0.22; Ga 15: 1.33 -2.81 -1.02; O 147: 0.70 3.23 -0.05; Zn 57: -2.72 -1.89 -0.39; O 76: -2.37 -1.02 -2.18; Ga 31: -0.88 3.10 1.07; O 74: -2.99 1.44 -1.41; O 144: -2.65 2.21 1.53; O 91: 2.75 -2.60 0.15; O 146: 2.76 2.38 1.59", "O": "atom 131", "is": "the most changed O within 4 Å", "neighbours_(and_how_many_O_each_metal_has)": "Ga at 1.81 Å (4 O), Zn at 1.89 Å (4 O), Ga at 1.90 Å (3 O)", "from_the_defect_Å": 2.96, "in_the_perfect_film": "Ga at 1.83 Å (4 O), Ga at 1.86 Å (4 O), Zn at 1.91 Å (4 O)", "moved_from_there_Å": 0.11, "initial-state_shift_in_r²SCAN_eV": 0.03, "of_which_the_change_from_the_perfect_film_eV": -0.36, "absorption_in_the_perfect_film": {"cross-section_in_Mb_at_every_0.5_eV_from_528_eV": {"r²SCAN, whole hole": "0.00 0.00 0.00 0.00 0.00 0.00 0.00 0.00 0.02 0.09 0.28 0.59 0.94 1.24 1.33 1.31 1.16 0.91 0.83 0.79 0.69 0.56 0.49 0.50 0.48 0.46 0.47 0.44 0.41 0.39 0.41 0.42 0.38 0.33 0.35 0.39 0.44 0.46 0.44 0.43 0.41", "r²SCAN, half a hole": "0.00 0.00 0.00 0.00 0.00 0.00 0.00 0.01 0.05 0.13 0.24 0.40 0.63 0.84 1.05 1.32 1.47 1.35 1.16 1.04 0.89 0.74 0.69 0.65 0.62 0.62 0.59 0.54 0.50 0.52 0.53 0.49 0.43 0.42 0.44 0.48 0.51 0.50 0.49 0.48 0.46", "LAK, whole hole": "0.00 0.00 0.00 0.00 0.00 0.00 0.00 0.00 0.03 0.12 0.32 0.62 0.96 1.27 1.36 1.27 1.07 0.86 0.81 0.75 0.66 0.55 0.48 0.47 0.44 0.43 0.44 0.42 0.40 0.37 0.40 0.40 0.35 0.32 0.35 0.39 0.43 0.44 0.43 0.42 0.40"}, "peaks_in_eV_(and_Mb)": {"r²SCAN, whole hole": "535.0 (1.33), 546.4 (0.46)", "r²SCAN, half a hole": "536.0 (1.47), 546.0 (0.51)", "LAK, whole hole": "534.9 (1.36), 546.4 (0.44)"}, "edge_eV": {"r²SCAN, whole hole": 532.93, "r²SCAN, half a hole": 533.04, "LAK, whole hole": 532.86}, "mean_energy_eV": {"r²SCAN, whole hole": 538.9, "r²SCAN, half a hole": 539.3, "LAK, whole hole": 538.83}}, "absorption_with_the_defect": {"cross-section_in_Mb_at_every_0.5_eV_from_528_eV": {"r²SCAN, whole hole": "0.00 0.00 0.00 0.00 0.00 0.00 0.01 0.07 0.18 0.35 0.51 0.71 0.91 1.00 1.05 1.12 1.04 0.85 0.68 0.62 0.57 0.55 0.60 0.61 0.56 0.52 0.46 0.42 0.40 0.41 0.42 0.39 0.35 0.37 0.39 0.44 0.47 0.48 0.46 0.41 0.38", "r²SCAN, half a hole": "0.00 0.00 0.00 0.00 0.00 0.01 0.05 0.12 0.24 0.33 0.41 0.56 0.72 0.83 1.03 1.28 1.31 1.06 0.87 0.79 0.70 0.72 0.77 0.75 0.72 0.66 0.58 0.52 0.52 0.52 0.49 0.45 0.43 0.44 0.47 0.52 0.55 0.54 0.50 0.46 0.43", "LAK, whole hole": "0.00 0.00 0.00 0.00 0.00 0.00 0.02 0.09 0.21 0.37 0.52 0.73 0.92 1.00 1.04 1.09 0.99 0.80 0.65 0.60 0.55 0.53 0.57 0.57 0.53 0.49 0.45 0.41 0.38 0.39 0.40 0.36 0.34 0.36 0.39 0.43 0.46 0.46 0.44 0.40 0.37"}, "peaks_in_eV_(and_Mb)": {"r²SCAN, whole hole": "535.6 (1.12), 539.3 (0.62), 546.5 (0.48)", "r²SCAN, half a hole": "535.8 (1.34), 539.0 (0.77), 546.2 (0.55)", "LAK, whole hole": "535.4 (1.09), 539.2 (0.58), 546.3 (0.46)"}, "edge_eV": {"r²SCAN, whole hole": 532.22, "r²SCAN, half a hole": 532.06, "LAK, whole hole": 532.12}, "mean_energy_eV": {"r²SCAN, whole hole": 538.89, "r²SCAN, half a hole": 539.16, "LAK, whole hole": 538.8}}, "change_from_the_perfect_film_eV": {"edge": {"r²SCAN, whole hole": -0.71, "r²SCAN, half a hole": -0.98, "LAK, whole hole": -0.74}, "mean energy": {"r²SCAN, whole hole": -0.01, "r²SCAN, half a hole": -0.13, "LAK, whole hole": -0.03}}, "run_times": ["r²SCAN ground state, with core levels and field gradients, in VASP, 2 runs (161 to 162 atoms): 645 to 682 s each on 16 vCPUs (AMD EPYC).", "r²SCAN single point with a core hole, and its absorption at that density, in VASP, 2 runs (161 to 162 atoms): 1,587 to 2,241 s each on 16 vCPUs (AMD EPYC, Intel Xeon).", "r²SCAN single point with half a core hole, and its absorption at that density, in VASP, 2 runs (161 to 162 atoms): 1,486 to 1,991 s each on 16 vCPUs (AMD EPYC).", "LAK single point with a core hole, and its absorption at that density, in VASP, 2 runs (161 to 162 atoms): 2,269 to 2,385 s each on 16 vCPUs (AMD EPYC, Intel Xeon).", "LAK ground state, with core levels and field gradients, in VASP, 2 runs (161 to 162 atoms): 380 to 657 s each on 16 vCPUs (AMD EPYC)."]}